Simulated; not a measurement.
{"material": "PtSb2", "space_group": "Pa-3 (205)", "method": "Plane-wave PAW DFT in our DFT code, on a perfect, fully ordered crystal, which may really be disordered, or stable only at another pressure or temperature. The main method, r²SCAN, relaxed it at 0 K within its space group, and searched its primitive cell for a lower electronic or magnetic state. Its Fermi surface is in r²SCAN, PBEsol, LAK (the meta-GGA of Lebeda, Aschebrock and Kümmel), HSE06 and r²SCAN with spin–orbit coupling, all from that structure and any moments, with no further search. Spin–orbit coupling is left out unless it's named. The interpolated bands were cut into sheets at a row of energies, for a thermal mean at 295 K, and Chambers's formula was summed over the electrons' semiclassical orbits on them, without magnetic breakdown. Except in any section on phonons, the scattering isn't calculated. Every state is assumed to have either the same mean free path λ or the same relaxation time, whose size then cancels from the weak-field Hall coefficient. The Hall tensors for assumed scattering in r²SCAN and PBEsol, at 295 K, and any bands' parts of them, come instead from further runs, in which our own code summed the weak-field limit of Chambers's formula over the sheets' triangles, with no orbits. Those sheets were cut at the usual accuracy. In r²SCAN that sum took a denser row of energies, since its terms change sharply with energy.", "definitions": "The Hall tensor R is that of E = (R B) × J, and is negative for electrons. Its mean is a third of its trace. The Hall density is 1/|eR|, from that mean, and counts the carriers only for a single round pocket. ρλ is the resistivity times an equal path, and its mean is that of the mean conductivity. The Hall mobility is the size of the mean R over the mean resistivity, so in an anisotropic metal it mixes directions. It's left out where the anisotropy is extreme, or puts it above the mobility for every choice of axes. The ballistic conductance is per area of the named plane. x lies along a, y in the plane of a and b, and z at right angles to both.", "tests": "Our tests, as shares of a Hall tensor's largest component (or of 0.5e-10 m³/C, if that is more), for assumed scattering: in the main method, finer meshes and sheets moved about 4,000 metals' tensors at 0 K by a median 0.3%, about one in 100 by over 10%, and the worst by 56%. Our own sum over the triangles stands in for the orbits where the usual sheets failed, where ρλ differs over tenfold between directions, or where the tensors at 0 and 295 K lie very far apart. In PBEsol, VASP with BoltzTraP2 repeated 131 cells of up to 8 atoms within a median 2.5% for equal paths and 5% for equal times, though a tenth were over about 20% off, and the worst 73%. The finer settings moved the mean transverse magnetoresistance at 100 T nm by a median 0.3% of itself and up to 20%, where it's over 0.001%. HSE06's k-mesh is twice as coarse as the others', and neither it nor the phonons' meshes were tested.", "lab_check": "Our Hall coefficients missed their lab check, which was fixed beforehand for equal paths. In 15 nonmagnetic compounds at room temperature, two of them silicides and none an aluminide, the main method's differed from the measured ones by a median 59%, with one sign wrong, and 5 of 14 elements' signs were wrong too. For equal times the compounds' differed by 57%, with no sign wrong. With the phonons' own scattering they differed by 39%, with no sign wrong, in the 14 that gave a value. Most of the measurements are of films or were read off figures, and three doubtful ones were left out. Other studies of three of our worst misses, which we looked for only afterwards, differ from those used by up to tenfold and lie nearer to ours, so these figures may overstate our errors up to twofold.", "series": ["The Pt–Sb system: Hall coefficients", "Crystals in Pa-3 with 8 Sb and 4 X in the primitive cell: Hall coefficients"], "doubts": ["Some of these results are doubtful; see the notes after them."], "with_the_phonons'_scattering": "Its phonons weren't calculated, so its stability is unchecked too.", "Hall_coefficient_at_295_K_for_assumed_scattering_1e-10_m3_C": {"r²SCAN": {"equal_mean_free_paths": 358.0, "equal_relaxation_times": -34.6}, "PBEsol": {"equal_mean_free_paths": 84.9, "equal_relaxation_times": -21.7}}, "no_result": {"LAK": "It has a gap, or at least no Fermi surface that could be resolved at 0 K.", "HSE06": "It has a gap, or at least no Fermi surface that could be resolved at 0 K.", "r²SCAN with spin–orbit coupling": "It has a gap, or at least no Fermi surface that could be resolved at 0 K."}, "its_mean_for_equal_paths": {"sign": "All 2 methods with a value have it positive, though they share that assumption.", "range_across_methods_1e-10_m3_C": 273.0, "as_percent_of_their_mean_size": 120.0, "equal_times_give_the_opposite_sign_in": ["r²SCAN", "PBEsol"]}, "by_band_in_r²SCAN_for_equal_paths": {"about": "The bands near the Fermi level, upwards in energy, but for those with next to no part. Two that a screw axis sticks together on a face of the zone count as one.", "bands": [{"percent_of_the_conductivity": 56.6, "part_of_the_mean_Hall_coefficient_1e-10_m3_C": 1140.0}, {"percent_of_the_conductivity": 32.6, "part_of_the_mean_Hall_coefficient_1e-10_m3_C": -538.0}, {"percent_of_the_conductivity": 10.8, "part_of_the_mean_Hall_coefficient_1e-10_m3_C": -244.0}]}, "magnetoresistance": {"about": "The rise of the resistivity in a field, in % and to no finer than 0.001, for equal paths. It depends only on the field times the path. A mean is over fields and currents along x, y and z. These values have no lab check.", "transverse_mean": {"r²SCAN": {"100 T nm": 12.0, "1000 T nm": 550.0}, "PBEsol": {"100 T nm": 7.2, "1000 T nm": 380.0}}, "longitudinal_mean": {"r²SCAN": {"100 T nm": 2.1, "1000 T nm": 9.7}, "PBEsol": {"100 T nm": 1.5, "1000 T nm": 12.0}}}, "Fermi_surface": {"r²SCAN": {"rho_lambda_1e-16_ohm_m2": 628.0, "mean_speed_1e5_m_s": 3.07, "ballistic_conductance_1e15_S_m2": {"(001)": 0.012, "(110)": 0.0119, "(111)": 0.0119}}, "PBEsol": {"rho_lambda_1e-16_ohm_m2": 141.0, "mean_speed_1e5_m_s": 4.01, "ballistic_conductance_1e15_S_m2": {"(001)": 0.054, "(110)": 0.0529, "(111)": 0.0529}}}, "at_0_K": {"Hall_coefficient_1e-10_m3_C": {"r²SCAN": {"equal_mean_free_paths": 1950.0, "equal_relaxation_times": -10900.0}, "PBEsol": {"equal_mean_free_paths": 125.0, "equal_relaxation_times": -77.6}, "LAK": "It has a gap, or at least no Fermi surface that could be resolved at 0 K.", "HSE06": "It has a gap, or at least no Fermi surface that could be resolved at 0 K.", "r²SCAN with spin–orbit coupling": "It has a gap, or at least no Fermi surface that could be resolved at 0 K."}, "largest_change_of_a_component_with_finer_meshes_and_sheets_in_r²SCAN": {"equal_mean_free_paths": {"1e-10_m3_C": 26.0, "percent_of_the_largest_component": 1.3}, "equal_relaxation_times": {"1e-10_m3_C": 130.0, "percent_of_the_largest_component": 1.2}}}, "copper_calculated_likewise": {"Hall_coefficient_at_295_K_1e-10_m3_C": {"with_the_phonons'_scattering": {"r²SCAN": -0.399, "PBEsol": -0.389, "RPBE": -0.477}, "equal_mean_free_paths": {"r²SCAN": -0.357, "PBEsol": -0.358, "LAK": -0.35, "HSE06": -0.375}, "equal_relaxation_times": {"r²SCAN": -0.452, "PBEsol": -0.453, "LAK": -0.444, "HSE06": -0.472}}, "transverse_magnetoresistance_at_100_T_nm_percent": {"r²SCAN": 0.027, "PBEsol": 0.027, "LAK": 0.027, "HSE06": 0.028}}, "structure_in_r²SCAN": {"conventional_cell": {"lengths_A": [6.5037, 6.5037, 6.5037], "angles_deg": [90.0, 90.0, 90.0]}, "primitive_vectors_A": [[6.5037, 0.0, 0.0], [0.0, 6.5037, 0.0], [0.0, 0.0, 6.5037]], "fractional_sites": [["Pt", 0.0, 0.0, 0.0], ["Pt", 0.5, 0.0, 0.5], ["Pt", 0.0, 0.5, 0.5], ["Pt", 0.5, 0.5, 0.0], ["Sb", 0.3755, 0.3755, 0.3755], ["Sb", 0.1245, 0.6245, 0.8755], ["Sb", 0.6245, 0.8755, 0.1245], ["Sb", 0.8755, 0.1245, 0.6245], ["Sb", 0.6245, 0.6245, 0.6245], ["Sb", 0.8755, 0.3755, 0.1245], ["Sb", 0.3755, 0.1245, 0.8755], ["Sb", 0.1245, 0.8755, 0.3755]]}, "notes_on_the_results": {"doubts": ["In r²SCAN its Fermi surface is small, so a slight shift of its bands or slight doping could change these values greatly.", "It has a gap, or nearly one, in LAK, HSE06 and r²SCAN with spin–orbit coupling, so it may be no metal. A hybrid's coarse mesh can open a false gap.", "The mean Hall coefficient's sign depends on the scattering: r²SCAN's for equal paths is the opposite of that for equal times, and so may be wrong.", "In r²SCAN its bands' parts of the mean Hall coefficient for equal paths nearly cancel, so unequal scattering could change even its sign."]}, "run_times": ["r²SCAN relaxation of the crystal, with a search for lower electronic states, in our DFT code (12 atoms): 127 s on 32 vCPUs (Intel Xeon).", "r²SCAN Fermi sheets at 0 K, with their orbits in a magnetic field, in our DFT code, 2 runs (12 atoms): 23 to 72 s each on 16 vCPUs (AMD EPYC 9755, Intel Xeon).", "r²SCAN Fermi sheets at 295 K, with their orbits in a magnetic field, in our DFT code (12 atoms): 85 s on 16 vCPUs (Intel Xeon).", "PBEsol Fermi sheets at 295 K, with their orbits in a magnetic field, in our DFT code (12 atoms): 84 s on 16 vCPUs (Intel Xeon).", "PBEsol Fermi sheets at 0 K, with their orbits in a magnetic field, in our DFT code (12 atoms): 25 s on 16 vCPUs (Intel Xeon).", "LAK Fermi sheets at 295 K, with their orbits in a magnetic field, in our DFT code (12 atoms): 97 s on 16 vCPUs (Intel Xeon).", "LAK Fermi sheets at 0 K, with their orbits in a magnetic field, in our DFT code (12 atoms): 32 s on 16 vCPUs (AMD EPYC).", "HSE06 Fermi sheets at 295 K, with their orbits in a magnetic field, in our DFT code (12 atoms): 145 s on 16 vCPUs (Intel Xeon).", "HSE06 Fermi sheets at 0 K, with their orbits in a magnetic field, in our DFT code (12 atoms): 50 s on 16 vCPUs (Intel Xeon).", "r²SCAN with spin–orbit coupling Fermi sheets at 295 K, with their orbits in a magnetic field, in our DFT code (12 atoms): 188 s on 16 vCPUs (Intel Xeon).", "r²SCAN with spin–orbit coupling Fermi sheets at 0 K, with their orbits in a magnetic field, in our DFT code (12 atoms): 112 s on 16 vCPUs (Intel Xeon).", "r²SCAN Fermi sheets at 295 K, for the sum over their triangles, in our DFT code, 2 runs (12 atoms): 66 to 186 s each on 16 vCPUs (AMD EPYC, Intel Xeon).", "PBEsol Fermi sheets at 295 K, for the sum over their triangles, in our DFT code (12 atoms): 138 s on 16 vCPUs (Intel Xeon)."]}